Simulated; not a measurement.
{"series": "Na adatoms on Si(111), with different endings", "what_changes": "the surface's ending", "about": "These values are gathered from the members' own records, and the series may have further members that aren't given here. A pair of members is compared in the methods that have both. The methods disagree on it if two put it in opposite orders, each by more than any stated margin, and it's otherwise too close to tell if one is within that margin. Signs are counted likewise. A percentage is null where the mean size is within the margin. Agreement between methods doesn't show that they're right.", "quantities": [{"quantity": "barrier for hopping, in the easiest direction, in eV", "methods_and_checks": ["Plane-wave PAW in the DFT code. Sites and paths were searched on a learned potential that was corrected to each member's first method, and were converged in every semilocal one, while any hybrid's values are single points. A barrier for hopping is the highest saddle on the lowest route that was found from the adatom's lowest site to a copy of it, less that site's energy. On flat faces, mostly of metals, r²SCAN+rVV10's barriers have a median error of 26% against 87 measurements, which misses our mark of 20%. Only 9 of them weren't on metals."], "members": [{"member": "Si(111), with one Cl on each top Si atom", "note": "Its own record lists a doubt.", "r²SCAN+rVV10": 0.16, "rev-vdW-DF2": 0.149, "PBEsol": 0.143, "HSE06": 0.161}, {"member": "Si(111), with one F on each top Si atom", "note": "Its own record lists a doubt.", "r²SCAN+rVV10": 0.199, "rev-vdW-DF2": 0.18, "PBEsol": 0.185, "HSE06": 0.185}, {"member": "Si(111), with one H on each top Si atom", "note": "Its own record lists a doubt. Its lowest site leaves the surface's caps whole. One or two starts with the atom inside the surface's bonds to H gave no converged structure with such a bond open, which doesn't rule out a lower one.", "r²SCAN+rVV10": 0.169, "rev-vdW-DF2": 0.151, "PBEsol": 0.168, "HSE06": 0.169}], "agreement": {"margin": 0.02, "all methods": {"on_each_member's_sign": {"agree": 3, "disagree": 0}, "on_each_pair's_order": {"agree": 1, "disagree": 0, "too_close_to_tell": 2}}, "rev-vdW-DF2 against r²SCAN+rVV10": {"on_each_member's_sign": {"agree": 3, "disagree": 0}, "on_each_pair's_order": {"agree": 2, "disagree": 0, "too_close_to_tell": 1}, "mean_difference": -0.016, "mean_absolute_difference_as_percent_of_the_mean_size": 9.1, "mean_absolute_difference_in_changes_between_members_as_percent_of_their_mean_size": 20.5}, "PBEsol against r²SCAN+rVV10": {"on_each_member's_sign": {"agree": 3, "disagree": 0}, "on_each_pair's_order": {"agree": 1, "disagree": 0, "too_close_to_tell": 2}, "mean_difference": -0.0107, "mean_absolute_difference_as_percent_of_the_mean_size": 6.1, "mean_absolute_difference_in_changes_between_members_as_percent_of_their_mean_size": 41.0}, "HSE06 against r²SCAN+rVV10": {"on_each_member's_sign": {"agree": 3, "disagree": 0}, "on_each_pair's_order": {"agree": 1, "disagree": 0, "too_close_to_tell": 2}, "mean_difference": -0.00433, "mean_absolute_difference_as_percent_of_the_mean_size": 2.8, "mean_absolute_difference_in_changes_between_members_as_percent_of_their_mean_size": 38.5}}}, {"quantity": "adsorption energy, in eV", "methods_and_checks": ["Plane-wave PAW in the DFT code. Sites and paths were searched on a learned potential that was corrected to each member's first method, and were converged in every semilocal one, while any hybrid's values are single points. An adsorption energy is from the clean slab and the free atom, and is negative where the atom binds. Against 26 measured adsorption energies of metal atoms, nearly all on metals, r²SCAN+rVV10's median error is 26% (0.53 eV; always guessing the measured median gives 15%), and it binds too strongly in 21. That misses our mark of 10%."], "members": [{"member": "Si(111), with one Cl on each top Si atom", "note": "Its own record lists a doubt.", "r²SCAN+rVV10": -2.014, "rev-vdW-DF2": -1.847, "PBEsol": -2.039, "HSE06+D3(BJ)": -2.031}, {"member": "Si(111), with one F on each top Si atom", "note": "Its own record lists a doubt.", "r²SCAN+rVV10": -2.417, "rev-vdW-DF2": -2.274, "PBEsol": -2.434, "HSE06+D3(BJ)": -2.413}, {"member": "Si(111), with one H on each top Si atom", "note": "Its own record lists a doubt. Its lowest site leaves the surface's caps whole. One or two starts with the atom inside the surface's bonds to H gave no converged structure with such a bond open, which doesn't rule out a lower one.", "r²SCAN+rVV10": -0.909, "rev-vdW-DF2": -0.733, "PBEsol": -1.019, "HSE06+D3(BJ)": -0.925}], "agreement": {"margin": 0.02, "all methods": {"on_each_member's_sign": {"agree": 3, "disagree": 0}, "on_each_pair's_order": {"agree": 3, "disagree": 0}}, "rev-vdW-DF2 against r²SCAN+rVV10": {"on_each_member's_sign": {"agree": 3, "disagree": 0}, "on_each_pair's_order": {"agree": 3, "disagree": 0}, "mean_difference": 0.162, "mean_absolute_difference_as_percent_of_the_mean_size": 9.1, "mean_absolute_difference_in_changes_between_members_as_percent_of_their_mean_size": 2.2}, "PBEsol against r²SCAN+rVV10": {"on_each_member's_sign": {"agree": 3, "disagree": 0}, "on_each_pair's_order": {"agree": 3, "disagree": 0}, "mean_difference": -0.0507, "mean_absolute_difference_as_percent_of_the_mean_size": 2.8, "mean_absolute_difference_in_changes_between_members_as_percent_of_their_mean_size": 6.2}, "HSE06+D3(BJ) against r²SCAN+rVV10": {"on_each_member's_sign": {"agree": 3, "disagree": 0}, "on_each_pair's_order": {"agree": 3, "disagree": 0}, "mean_difference": -0.00967, "mean_absolute_difference_as_percent_of_the_mean_size": 0.7, "mean_absolute_difference_in_changes_between_members_as_percent_of_their_mean_size": 1.4}}}]}